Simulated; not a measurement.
{"formula": "LaCu4Ga", "space_group": "F-43m", "property": "elastic stiffness", "method": {"name": "r²SCAN, from the stresses under strains of about 1% with the atoms relaxed, at 0 K", "program": "dft", "known_error": "In our tests of r²SCAN on semiconductors and insulators without moments, the bulk modulus was typically 6% from the measured one (167 crystals), and the shear modulus 4%, mostly too high (57). The strained cells have tetrahedra with Blöchl's correction."}, "notes": ["The constants are the independent ones, in Voigt's notation.", "The first three moduli are a polycrystal's, as Hill's means of Reuss's and Voigt's bounds, and they give the sound speeds and the Debye temperature. The hydrostatic bulk modulus is a single crystal's, in the limit of zero pressure. The minimum conductivity is Cahill's estimate of what vibrations alone would carry in the same solid fully disordered, at high temperature, and isn't the crystal's.", "An elastically stable crystal can still have unstable vibrations.", "The remaining notes are on the crystal's structure and ground state.", "In an intermetallic compound, boride, carbide or silicide of a transition metal, the gap in r²SCAN can be too wide as well as too narrow."], "caution": "The crystal's structure or ground state is in some doubt; see the notes after the results.", "values": {"bulk_modulus_GPa": 104, "shear_modulus_GPa": 32.3, "young_modulus_GPa": 87.8, "poisson_ratio": 0.36, "elastically_stable": true, "elastic_constants_GPa": {"C11": 135, "C12": 88.4, "C44": 40.4}, "density_g_per_cm3": 8.13, "hydrostatic_bulk_modulus_GPa": 104, "bulk_modulus_bounds_GPa": [104, 104], "shear_modulus_bounds_GPa": [31.1, 33.5], "universal_anisotropy_index": 0.38, "bulk_over_shear_modulus": 3.21, "young_moduli_along_x_y_z_GPa": [64.6, 64.6, 64.6], "linear_compressibilities_along_x_y_z_per_TPa": [3.21, 3.21, 3.21], "longitudinal_sound_speed_km_per_s": 4.25, "transverse_sound_speed_km_per_s": 1.99, "mean_sound_speed_km_per_s": 2.24, "debye_temperature_K": 267, "minimum_lattice_thermal_conductivity_W_per_m_K": 0.73}, "structure": {"cell": {"a": 7.232}, "sites": [["La", "4a", 0, 0, 0], ["Cu", "16e", 0.6232, 0.6232, 0.6232], ["Ga", "4c", 0.25, 0.25, 0.25]], "relaxed_in": "r²SCAN", "starting_structure": "a calculated one from the Alexandria database"}, "ground_state": {"method": "r²SCAN", "program": "dft", "energy_above_hull_meV_per_atom": 83, "magnetic_order": "none"}, "notes_on_the_results": {"notes": ["The remaining notes are on the crystal's structure and ground state.", "Another structure of this formula, one built by analogy with a form of CeCu₄Ga, in space group Cmmm, lies 76 meV per atom below the crystal."]}, "run_times": {"this_property": ["r²SCAN relaxation in a fixed cell for the elastic constants, 2 runs (6 atoms, 13×13×13 k-mesh, 3 steps): 33 to 47 s each on 16 vCPUs (Intel Xeon)."]}}